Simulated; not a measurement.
{"formula": "CsVO3", "space_group": "Pbcm", "property": "an insulator's band gap by Slater's half-occupation idea, a semilocal stand-in for GW", "method": {"name": "the DFT-1/2 method, starting from the crystal as relaxed in r²SCAN", "program": "VASP 6.6.1; Quantum ESPRESSO 7.5 for the free atoms' tabulated potentials", "run_in": "PBEsol-1/2", "in_general": "Ferreira, Marques and Teles's method (2008) adds to PBEsol the change in an atom's potential on losing half an electron, cut off to give the widest gap. It is self-consistent, without spin–orbit coupling. Against Tran and Blaha's measured gaps (2017), ours average 0.3 eV too wide for 32 semiconductors (at worst 1.0), and too narrow for five wide-gap oxides (0.5), seven wide-gap halides (1.0), and copper(I) oxide and halides (0.9). Quantum ESPRESSO's atomic code gives that change in the potential, and VASP the levels. Our own scripts trim the change, add it to the PAW data, choose the shells and radii, and find the band edges.", "caveats": ["Its base functional and its rule for d shells were kept here partly because the alternatives overshot measured gaps further, and this crystal may have been among those compared."]}, "values": {"band_gap_in_PBEsol-1/2_in_eV": 3.99, "excess_of_the_least_direct_gap_over_the_band_gap_in_PBEsol-1/2_in_eV": 0}, "structure": {"cell": {"a": 5.458, "b": 12.305, "c": 5.783}, "sites": [["Cs", "4d", 0.0859, 0.0977, 0.25], ["V", "4d", 0.4494, 0.8279, 0.25], ["O", "4c", 0.4588, 0.25, 0], ["O", "4d", 0.1514, 0.8471, 0.25], ["O", "4d", 0.4102, 0.4451, 0.25]], "relaxed_in": "r²SCAN", "starting_structure": "a measured one from the Crystallography Open Database"}, "notes_on_the_results": {"notes": ["Band gap in PBEsol-1/2, by VASP, on the structure that r²SCAN gave: 3.99 eV, direct, at the zone-boundary point k = (0.5, 0, 0). Here k is in the reciprocal axes of the conventional cell.", "In plain PBEsol, the valence top's projection on the atoms' orbitals is 96% O p. Half an electron was taken from O 2p.", "The radius was scanned on a coarser k-mesh, where plain PBEsol gives a gap of 3.12 eV. With O 2p's potential cut off at 1.24, 1.45 and 1.70 Å, the gap is 3.91, 3.98 and 3.63 eV, so 1.38 Å was taken, at the peak of a curve through those.", "With the correction, the projection is 94% O p at the valence top, and 82% V d and 14% O p at the conduction bottom.", "Band gap in r²SCAN itself, by our DFT code in the ground state: 3.49 eV, indirect, from a point near k = (0.5, 0, 0.36) to the zone-boundary point k = (0.5, 0, 0)."]}, "run_times": {"this_calculation": ["VASP, PBEsol-1/2 ground state and band-edge search, with the coarser runs that choose the correction (20 atoms, 24 k-points): 20 min on 16 vCPUs (AMD EPYC)."]}}